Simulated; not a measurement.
{"formula": "BaGeWO6", "space_group": "P-31c", "property": "lattice thermal conductivity", "of": {"temperature_K": 300}, "method": {"name": "harmonic phonons by finite displacements in r²SCAN", "program": "Our DFT code for the forces and phonopy 4.13 for the interpolation, with our own scripts for the force constants and sums", "known_error": "In our tests of r²SCAN, 11 of 136 crystals with a measured structure had an imaginary mode, and in 7 crystals whose lowest mode was at 20i to 73i cm⁻¹, VASP's lay within 9 cm⁻¹ of it."}, "notes": ["The values leave out spin–orbit coupling.", "The remaining notes are on the crystal's structure and ground state.", "The gap in r²SCAN is typically 20 to 30% too narrow, by our tests."], "caution": "Some of these results are doubtful; see the notes after them.", "structure": {"cell": {"a": 5.139, "c": 11.452}, "sites": [["Ba", "2b", 0, 0, 0], ["Ge", "2c", "1/3", "2/3", 0.25], ["W", "2d", "2/3", "1/3", 0.25], ["O", "12i", 0.0031, 0.3982, 0.1556]], "relaxed_in": "r²SCAN", "starting_structure": "a calculated one from the Alexandria database"}, "values": {"conductivity_W_per_m_K": null}, "ground_state": {"method": "r²SCAN", "program": "our DFT code", "energy_above_hull_meV_per_atom": 82, "magnetic_order": "none"}, "notes_on_the_results": {"notes": ["No conductivity was calculated, since the Boltzmann equation needs every phonon to be real.", "There are imaginary modes at 1 of the 4 wavevectors that were calculated. The lowest calculated mode is 16i cm⁻¹ at M. It has 51% of its kinetic energy on Ba, 33% on W and 12% on O. Ba moves furthest. So the crystal would probably distort at 0 K, unless zero-point motion prevents it. Heat can make such a structure stable, which harmonic phonons can't show."]}, "run_times": {"this_property": ["Our DFT code, r²SCAN single point (18 atoms, 96 k-points): 15 s on 4 vCPUs (AMD EPYC).", "Our DFT code, r²SCAN single point, 47 runs: from 8 s (18 atoms, 96 k-points) to 49 s (36 atoms, 48 k-points) on 16 vCPUs, summing to 17 min.", "Our DFT code, r²SCAN DFPT permittivity and Born charges with their ground state (18 atoms, 75 k-points, further k-points of its own for the field's response): 18 s on 16 vCPUs (AMD EPYC).", "phonopy, phonon spectrum and thermal properties from given force constants (18 atoms): 5 s on 4 vCPUs (AMD EPYC).", "phonopy, phonon density of states from given force constants (18 atoms): 3 s on 4 vCPUs (AMD EPYC).", "Together these used 4.6 vCPU-hours."]}}